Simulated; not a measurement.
{"subject": "cubic SrTiO₃ with Ce on 6.25% of the Ti sites (1.0×10²¹ cm⁻³)", "series": ["Dopants on 6.25% of the Ti sites of cubic SrTiO₃ (1.0×10²¹ cm⁻³)", "Ce on Ti in cubic SrTiO₃"], "host": {"name": "cubic SrTiO₃", "space_group": "Pm-3m", "conventional_vectors_ang": {"a": [3.907, 0.0, 0.0], "b": [0.0, 3.907, 0.0], "c": [0.0, 0.0, 3.907]}, "about": "Its lattice was relaxed beforehand in our DFT code, with r²SCAN. It's kept cubic, as at room temperature, though its octahedra would turn at 0 K.", "conduction_edge_at": "Γ", "valence_edge_at": "R"}, "cell": {"about": "One neutral dopant in a periodic cell with the undoped lattice, so the dopants form an ordered array, all of them substitutional, with no pairs, clusters or compensating defects. It doesn't show whether so much can be dissolved, or how much of it would be active in a real sample. In particular, one neutral dopant can't form a negative DX centre by taking another's electron.", "formula": "Sr16Ti15O48Ce", "nearest_dopants_apart_ang": 11.1, "vectors_ang": [[0.0, 7.813, 7.813], [7.813, 0.0, 7.813], [7.813, 7.813, 0.0]]}, "structure": {"method": "r²SCAN in VASP 6.6.1 (our patched build), on a k-mesh of 3×3×3, through Γ, with our own optimiser. PBEsol first relaxed 6 starts with no symmetry in a cell of 80 atoms: the dopant on its site, with its neighbours moved out or in, with a bond broken in either of two ways, and shaken. r²SCAN then relaxed the lowest few there, each with the symmetry that it nearly had, and the best once more with no symmetry and a bond stretched. A form with less symmetry is taken only if it's lower by about 0.03 eV. In r²SCAN, a dopant whose valence differs from the replaced atom's began with a moment, and unless one is given lost it, or was lower without it. A hybrid's own relaxation, which wasn't run, might trap a carrier that this leaves free.", "site": "Ti site, beside 6 O", "point_group": "m-3m", "keeps_the_site's_symmetry": true, "dopant's_move_ang": 0.0, "bonds_ang": ["O 2.119", "O 2.119", "O 2.119", "O 2.119", "O 2.119", "O 2.119"], "the_replaced_atom's_bonds_ang": ["O 1.953", "O 1.953", "O 1.953", "O 1.953", "O 1.953", "O 1.953"], "atoms_near_the_dopant_ang": ["Ce 0.000 0.000 0.000", "O -2.119 0.000 0.000", "O 0.000 -2.119 0.000", "O 0.000 0.000 -2.119", "O 0.000 0.000 2.119", "O 0.000 2.119 0.000", "O 2.119 0.000 0.000", "Sr -1.994 -1.994 -1.994", "Sr 1.995 1.995 -1.994", "Sr 1.995 -1.994 1.994", "Sr 1.994 1.994 1.994", "Sr -1.994 -1.994 1.995", "Sr -1.994 1.994 -1.994", "Sr -1.994 1.995 1.995", "Sr 1.994 -1.994 -1.994", "Ti 0.000 0.000 3.980", "Ti 0.000 3.980 0.000", "Ti -3.980 0.000 0.000", "Ti 3.980 0.000 0.000", "Ti 0.000 -3.980 0.000", "Ti 0.000 0.000 -3.980"], "notes": ["Some starts went lower by distorting the host throughout the cell, and those forms weren't taken."]}, "lattice_strain": {"method": "r²SCAN in VASP 6.6.1 (our patched build): the doped cell's stress, less the undoped cell's and corrected for the plane waves' cutoff and the forces left on its atoms, over the host's stiffness. This is the strain that would free the cell, to first order, averaged over the dopant's orientations. It includes the free carriers' own effect. The bands below are at the undoped lattice, and the gap's further change is the undoped host's under this strain, in r²SCAN.", "known_error": "Against measured lattices, for 17 dopants in Si, Ge, diamond, GaAs, GaSb and two oxides, the median error in the strain over the dopants' density was 0.25 Å³, or 9%, with every sign right, which passed our check. In those oxides, Nb's in SrTiO₃ was 1% too large, and Sn's in In₂O₃ 37% too small. It has no layered host.", "mean_linear_strain_percent": 0.814, "linear_strain_over_the_dopants'_density_ang3": 7.77, "gap's_further_change_eV": -0.055}, "bands": {"method": "Each method is a self-consistent run in VASP 6.6.1 (our patched build) on the structure above, with a Gaussian smearing of 0.08 eV and no spin–orbit coupling. Our own script unfolds its orbitals by projecting them on the host's Bloch states. A doped cell's band edge is where most of the weight of the host's edge state has gone, so the dopant's own states may lie in the gap beyond it. Where the dopant splits degenerate states, an edge or valley is the mean of those that fold onto one k-point of the cell. Changes are from the same cell with no dopant, and an edge's own shift is against the mean potential at the cores of the host's atoms beyond the dopant's neighbours. A share on an atom is that of the weight within all the atoms' spheres. Carriers count as free where over half of their orbital (or 35%, if that gives a whole number of them) lies on the host's few states nearest the edge, or nearly all on its nearest dozen, and the edge itself holds some. Two filled orbitals that share one such state evenly count as one. The plane waves reach 430 eV, with the PAW files Ce_GW, O_GW, Sr_sv and Ti_sv. The array folds host states near the conduction edge onto each other, and the dopant's self-consistent potential mixes them. The scattering potential is the root-mean-square matrix element between those that first become nearly level, about 0.09 eV from the edge and 0.80 Å⁻¹ apart, times the cell's volume. Where a second band is nearly level at the same wavevector, the mean includes the element with it too, which may be zero by symmetry. In the Born approximation the rate of scattering between them goes as its square. It isn't a mobility, and says nothing of scattering between other states. It's left out where the dopant mixes them strongly with further levels. Levels are from the doped cell's valence edge, and their ranges are over the k-points that were run. The dopant's own are the states with over a quarter of their weight on it, within the energies that were looked at.", "known_error": "For 11 isovalent dopants in tetrahedral hosts and In₂O₃, HSE06's change of gap, with the lattice free, always had the measured sign, and a median error of 0.02 eV, or 18% (15 to 34% in the meta-GGAs). It missed our check on the differences between one host's dopants. In our tests on F in ZnO and Al in Si, a cutoff of 620 eV with finer grids moved the meta-GGAs' change of gap, Fermi level and mass by at most 1%. For Al in 54 atoms of Si, a finer k-mesh moved HSE06's by 3%, 1% and under 1%. The array's shape matters. For 147 dopants in two shapes of cell, scaled to one concentration, r²SCAN's change of gap differed by a median of 0.012 eV (28% of it), and for one in ten by over 0.04 eV, or more than its own size.", "HSE06, a screened hybrid": {"k_mesh": "2×2×2, through Γ", "spin": "It was run without spin.", "outcome": "It gives no free carriers.", "undoped_gap_eV": 3.306, "gap_change_eV": 0.108, "conduction_edge": {"shift_eV": 0.067, "weight_kept_percent": 80, "on_the_dopant_percent": 0.3, "split_between": [{"shift_eV": 0.067, "weight_percent": 80}, {"shift_eV": 0.387, "weight_percent": 17}]}, "valence_edge": {"shift_eV": -0.041, "weight_kept_percent": 99, "on_the_dopant_percent": 0.0}, "gap_between_the_cell's_filled_and_empty_bands_at_the_k_points_run_eV": 3.41, "conduction_band_at_the_level_that_one_electron_for_each_dopant_would_reach": {"slope_over_the_undoped_band's": 1.0, "at_each_pair_of_k_points": [1.0, 1.0, 1.0], "with_only_the_seven_nearest_put_down_to_the_array": 1.0, "with_the_array's_own_slowing": 0.98, "weight_kept_percent": 75, "on_the_dopant_percent": 0.3, "on_the_replaced_atom_when_undoped_percent": 6.0}, "scattering_potential_for_electrons_eV_ang3": 120.0, "dopant's_own_levels": [{"shell": "f", "lies": "in the conduction band", "mean_eV": 5.09, "range_eV": [4.58, 5.71], "filled_percent": 0, "on_the_dopant_percent": 67}], "energies_looked_at_eV": [-1.1, 6.6]}, "r²SCAN, a meta-GGA": {"k_mesh": "6×6×6, through Γ", "spin": "It was run without spin.", "outcome": "It gives no free carriers.", "undoped_gap_eV": 2.279, "gap_change_eV": 0.094, "conduction_edge": {"shift_eV": 0.057, "weight_kept_percent": 77, "on_the_dopant_percent": 0.2, "split_between": [{"shift_eV": 0.057, "weight_percent": 77}, {"shift_eV": 0.361, "weight_percent": 19}]}, "valence_edge": {"shift_eV": -0.037, "weight_kept_percent": 99, "on_the_dopant_percent": 0.0}, "gap_between_the_cell's_filled_and_empty_bands_at_the_k_points_run_eV": 2.368, "conduction_band_at_the_level_that_one_electron_for_each_dopant_would_reach": {"slope_over_the_undoped_band's": 1.0, "at_each_pair_of_k_points": [1.0, 1.0, 1.0], "with_only_the_seven_nearest_put_down_to_the_array": 0.99, "with_the_array's_own_slowing": 0.98, "weight_kept_percent": 72, "on_the_dopant_percent": 0.4, "on_the_replaced_atom_when_undoped_percent": 6.0}, "scattering_potential_for_electrons_eV_ang3": 120.0, "dopant's_own_levels": [{"shell": "f", "lies": "in the conduction band", "mean_eV": 3.44, "range_eV": [2.97, 4.23], "filled_percent": 0, "on_the_dopant_percent": 59}], "energies_looked_at_eV": [-1.2, 5.5]}, "TASK, a meta-GGA made for band gaps": {"k_mesh": "6×6×6, through Γ", "spin": "It was run without spin.", "outcome": "It gives no free carriers.", "undoped_gap_eV": 2.707, "gap_change_eV": 0.098, "conduction_edge": {"shift_eV": 0.067, "weight_kept_percent": 74, "on_the_dopant_percent": 0.1, "split_between": [{"shift_eV": 0.067, "weight_percent": 74}, {"shift_eV": 0.354, "weight_percent": 22}]}, "valence_edge": {"shift_eV": -0.03, "weight_kept_percent": 99, "on_the_dopant_percent": 0.0}, "gap_between_the_cell's_filled_and_empty_bands_at_the_k_points_run_eV": 2.797, "conduction_band_at_the_level_that_one_electron_for_each_dopant_would_reach": {"slope_over_the_undoped_band's": 1.0, "at_each_pair_of_k_points": [1.0, 1.0, 1.0], "with_only_the_seven_nearest_put_down_to_the_array": 0.99, "with_the_array's_own_slowing": 0.98, "weight_kept_percent": 70, "on_the_dopant_percent": 0.4, "on_the_replaced_atom_when_undoped_percent": 6.0}, "scattering_potential_for_electrons_eV_ang3": 120.0, "dopant's_own_levels": [{"shell": "f", "lies": "in the conduction band", "mean_eV": 3.78, "range_eV": [3.3, 4.35], "filled_percent": 0, "on_the_dopant_percent": 60}], "energies_looked_at_eV": [-1.1, 5.9]}, "LAK, a meta-GGA made for gaps and bonding": {"k_mesh": "6×6×6, through Γ", "spin": "It was run without spin.", "outcome": "It gives no free carriers.", "undoped_gap_eV": 2.494, "gap_change_eV": 0.097, "conduction_edge": {"shift_eV": 0.058, "weight_kept_percent": 76, "on_the_dopant_percent": 0.2, "split_between": [{"shift_eV": 0.058, "weight_percent": 76}, {"shift_eV": 0.37, "weight_percent": 20}]}, "valence_edge": {"shift_eV": -0.039, "weight_kept_percent": 99, "on_the_dopant_percent": 0.0}, "gap_between_the_cell's_filled_and_empty_bands_at_the_k_points_run_eV": 2.585, "conduction_band_at_the_level_that_one_electron_for_each_dopant_would_reach": {"slope_over_the_undoped_band's": 1.0, "at_each_pair_of_k_points": [1.0, 1.0, 1.0], "with_only_the_seven_nearest_put_down_to_the_array": 0.99, "with_the_array's_own_slowing": 0.98, "weight_kept_percent": 71, "on_the_dopant_percent": 0.5, "mostly_in_its_shell": "f", "on_the_replaced_atom_when_undoped_percent": 6.0}, "scattering_potential_for_electrons_eV_ang3": 120.0, "dopant's_own_levels": [{"shell": "f", "lies": "in the conduction band", "mean_eV": 3.62, "range_eV": [3.03, 4.15], "filled_percent": 0, "on_the_dopant_percent": 59}], "energies_looked_at_eV": [-1.2, 5.6]}, "agreement": "The methods agree on the number of free carriers. At the undoped lattice the gap widens in HSE06, r²SCAN, TASK and LAK."}, "run_times": ["PBEsol relaxation of a doped cell in VASP, 6 runs (80 atoms): 827 to 2,644 s each on 8 vCPUs (AMD EPYC).", "r²SCAN relaxation of a doped cell in VASP (80 atoms): 1,570 s on 16 vCPUs (Intel Xeon).", "r²SCAN relaxation of a doped cell in VASP, 2 runs (80 atoms): 8,676 to 9,403 s each on 32 vCPUs (AMD EPYC, Intel Xeon).", "r²SCAN stress of the doped cell in VASP (80 atoms): 2,460 s on 32 vCPUs (AMD EPYC).", "r²SCAN stress of the undoped cell in VASP (80 atoms): 1,286 s on 32 vCPUs (AMD EPYC).", "r²SCAN bands of the doped cell in VASP (80 atoms): 2,251 s on 32 vCPUs (AMD EPYC).", "r²SCAN bands of the undoped cell in VASP (80 atoms): 695 s on 32 vCPUs (AMD EPYC).", "TASK bands of the doped cell in VASP (80 atoms): 2,021 s on 32 vCPUs (Intel Xeon).", "TASK bands of the undoped cell in VASP (80 atoms): 1,466 s on 32 vCPUs (Intel Xeon).", "LAK bands of the doped cell in VASP (80 atoms): 1,480 s on 32 vCPUs (AMD EPYC).", "LAK bands of the undoped cell in VASP (80 atoms): 1,266 s on 32 vCPUs (AMD EPYC).", "HSE06 bands of the doped cell in VASP (80 atoms): 14,363 s on 32 vCPUs (Intel Xeon).", "HSE06 bands of the undoped cell in VASP (80 atoms): 11,108 s on 32 vCPUs (AMD EPYC)."]}